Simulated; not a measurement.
{"formula": "Cs2Li2NiF6", "space_group": "C2/m", "property": "band gap", "method": {"name": "HSE06, without phonons or spin–orbit coupling", "program": "dft", "known_error": "In our tests on 44 magnetic insulators of 3d metals, HSE06 missed the measured gap, mostly an edge of absorption, by 0.7 eV on average, and was usually too wide."}, "notes": ["The least direct gap is taken within one spin.", "HSE06's band edges were sought on its k-mesh, at points where the ground state's bands lie at or near their edges, and where its own levels pointed to a narrower gap. So a place that symmetry doesn't fix is usually taken from those bands, and is only rough.", "Excitations within a partly filled d shell can absorb light far below this gap.", "Coordinates of k are in the reciprocal axes of the conventional cell.", "The remaining notes are on the crystal's structure and ground state.", "r²SCAN+U can choose the wrong magnetic order, or give one to a crystal that really has none."], "caution": "The crystal's structure or ground state is in some doubt; see the notes after the results.", "structure": {"cell": {"a": 10.398, "b": 6.013, "c": 7.163, "beta": 133.24}, "sites": [["Cs", "4i", 0.228, 0, 0.7203], ["Li", "4i", 0.4934, 0, 0.3265], ["Ni", "2a", 0, 0, 0], ["F", "4i", 0.3005, 0, 0.3071], ["F", "8j", 0.0055, 0.2344, 0.8071]], "relaxed_in": "r²SCAN+U (U = 2.4 eV on Ni)", "starting_structure": "a calculated one from the Alexandria database"}, "values": {"band_gap_eV": 5.88, "gap_type": "indirect", "valence_top_at": "near k = (0, 0.21, 0)", "conduction_bottom_at": "zone-boundary point k = (1, 0, 0)", "least_direct_gap_eV": 5.96, "least_direct_gap_at": "Γ", "sizes_of_the_largest_moments_within_atomic_spheres_μB": {"Ni": 1.77}}, "ground_state": {"method": "r²SCAN+U", "program": "dft", "energy_above_hull_meV_per_atom": 64, "band_gap_eV": 4.78, "magnetic_order": "ferromagnetic", "kind_of_order_is_decided_in_this_method": false}, "notes_on_the_results": {"notes": ["Both edges belong to the minority spin.", "The remaining notes are on the crystal's structure and ground state.", "The magnetic order is undecided, since the lowest states are too close to rank with confidence.", "The gap depends on the order: in r²SCAN+U and on the same k-points, another state, with opposed spins and no net moment, has a gap that is 0.09 eV wider."]}, "run_times": {"this_property": ["HSE06 single point with band energies (11 atoms, 3×3×3 k-mesh, bands at 7 k-points, spin-polarised): 43 s on 16 vCPUs (Intel Xeon)."]}}